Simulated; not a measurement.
{"formula": "PtSe2", "space_group": "P-3m1", "property": "the optical frequencies, with the atoms that move in each", "method": {"name": "lattice dynamics at Γ, starting from the crystal as relaxed in BEEF-vdW", "program": "VASP 6.6.1", "run_in": "BEEF-vdW", "as_run": ["VASP calculated the vibrations at Γ from displacements in BEEF-vdW, for the relaxed crystal."], "in_general": "The harmonic frequencies at the zone centre of the primitive cell are calculated in the ground state's own method and magnetic order, for a metal or an insulator. They leave out the longitudinal shift, anharmonicity and the rest of the zone, so they can't show that a crystal is stable. Against 15 or more crystals' measurements, r²SCAN's and HSE06's highest frequency was typically 2 or 3% off, more if soft. Our DFT code gives the force constants, or VASP the forces on displaced atoms, from which our own scripts take them. The scripts impose the crystal's symmetry and the acoustic sum rule, and find the modes."}, "notes": ["VASP calculated the vibrations at Γ from displacements in BEEF-vdW, for the relaxed crystal."], "values": {"lowest_optical_vibration_at_Γ_in_cm⁻¹": 162, "highest_vibration_at_Γ_without_the_longitudinal_shift_in_cm⁻¹": 216}, "structure": {"cell": {"a": 3.771, "c": 5.994}, "sites": [["Pt", "1a", 0, 0, 0], ["Se", "2d", "1/3", "2/3", 0.2214]], "relaxed_in": "BEEF-vdW", "starting_structure": "a measured one from the Crystallography Open Database"}, "notes_on_the_results": {"notes": ["Optical vibrations at Γ in cm⁻¹, each with the element that has the largest share of its kinetic energy: 162 (×2, 100% Se), 188 (100% Se), 203 (×2, 55% Se), 216 (55% Se). In a polar crystal these are the transverse frequencies.", "Each element's frequency in cm⁻¹, if one of its atoms moved in every primitive cell, all in step, with the other atoms held, as a root mean square over sites and directions: Pt 139 and Se 163. That leaves out the forces between an atom and its own copies, the nearest 3.8 Å away, so an atom that moved alone could be far faster. The root mean square of all the frequencies at Γ, with the three acoustic ones as zero, is 155 cm⁻¹."]}, "run_times": {"this_calculation": ["VASP, BEEF-vdW forces in one displaced cell for Γ phonons, 3 runs (3 atoms, 700 k-points): 61 s to 1.7 min each on 16 vCPUs (AMD EPYC), summing to 3.8 min."]}}